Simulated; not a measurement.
{"formula": "La2CoPdO6", "space_group": "P2_1/c", "property": "altermagnetism and spin splitting", "method": {"name": "r²SCAN+U (U = 2.3 eV on Co)", "program": "dft", "known_error": "Its classing of a given order agreed with a second analysis for all 137 antiferromagnets in our tests, so it is as sure as the calculated order and structure."}, "notes": ["The remaining notes are on the crystal's structure and ground state.", "In our tests on oxides, the gap in r²SCAN with a U missed measured ones by 0.5 eV on average, and was about as often too wide as too narrow.", "r²SCAN+U can choose the wrong magnetic order, or give one to a crystal that really has none."], "values": {"is_altermagnet": false, "largest_spin_moment_within_a_sphere_μB": 2.51, "best_other_order_less_best_altermagnet_meV_per_magnetic_atom": -12}, "structure": {"cell": {"a": 5.567, "b": 5.666, "c": 9.663, "beta": 125.21}, "sites": [["La", "4e", 0.24, 0.0439, 0.7501], ["Co", "2a", 0, 0, 0], ["Pd", "2d", 0.5, 0, 0.5], ["O", "4e", 0.1654, 0.2054, 0.4561], ["O", "4e", 0.2484, 0.7121, 0.4537], ["O", "4e", 0.336, 0.0214, 0.2518]], "relaxed_in": "r²SCAN+U (U = 2.3 eV on Co)", "starting_structure": "a calculated one from the Alexandria database"}, "ground_state": {"method": "r²SCAN+U", "program": "dft", "energy_above_hull_meV_per_atom": 0, "magnetic_order": "antiferromagnetic"}, "notes_on_the_results": {"notes": ["In the calculated order, spins are opposed in all of the Co–Co pairs at 5.57 Å and in half at 5.60 Å. The real crystal's pattern can be another.", "It isn't an altermagnet, since a translation takes one spin's atoms to the other's, which makes the two spins' bands the same at every k-point. Of the orders that were searched, the best altermagnet lies 12 meV per Co higher. That compares the best order of each sort on the structure and k-points of the search's rougher runs, and so leaves out what each gains by relaxing."]}}